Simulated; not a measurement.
{"formula": "C10H10Cd2N4O10", "space_group": "P2_1/c", "property": "refractive index and optical absorption", "method": {"name": "r²SCAN+rVV10 by independent particles, moved to HSE06's gap, without excitons, local fields, phonons or spin–orbit coupling", "program": "dft", "known_error": "In our tests on 54 crystals with direct gaps over 1.2 eV, it missed the refractive index measured below the gap by 3% on average, while Abbe numbers were about a quarter too high, and absorption near the edge was often only half the measured."}, "notes": ["Local fields would lower the index and the absorption most for light polarised perpendicular to its layers. In our tests on four layered semiconductors, that index less the one within the layers was 0.2 to 0.6 too high, so a large birefringence may be half the real one, and a small one many times too small or of the wrong sign.", "Coordinates of k are in the reciprocal axes of the conventional cell.", "The remaining notes are on the crystal's structure and ground state.", "The gap in r²SCAN+rVV10 is typically 20 to 30% too narrow, by our tests."], "caution": "Some of these results are doubtful; see the notes after them.", "values": {"refractive_index_at_long_wavelengths": 1.73, "electronic_permittivity": 2.98, "refractive_index_at_589_nm": 1.76, "refractive_index_at_589_nm_by_polarisation": {"along b": 1.61, "at 16° from a": 1.78, "at 22° from c": 1.88}, "birefringence_at_long_wavelengths": 0.245, "birefringence_at_589_nm": 0.271, "abbe_number": 33, "onset_of_direct_absorption_at_1_per_μm_eV": 4.47, "onset_above_band_gap_eV": 0.05, "onset_of_direct_absorption_at_10_per_μm_eV": 5.06, "direct_absorption_at_589_nm_per_μm": 0, "efficiency_of_an_ideal_solar_cell_0.5_μm_thick_by_direct_absorption_percent": 0.0}, "structure": {"cell": {"a": 10.259, "b": 6.246, "c": 13.827, "beta": 127.7}, "sites": [["Cd", "4e", 0.2222, 0.1699, 0.187], ["C", "4e", 0.0135, 0.0501, 0.4551], ["C", "4e", 0.3102, 0.7182, 0.4611], ["C", "4e", 0.4454, 0.2331, 0.4932], ["C", "4e", 0.4143, 0.709, 0.6845], ["C", "4e", 0.4276, 0.7305, 0.5854], ["O", "4e", 0.0496, 0.5221, 0.71], ["O", "4e", 0.052, 0.0425, 0.6454], ["O", "4e", 0.0998, 0.2165, 0.4889], ["O", "4e", 0.2736, 0.6713, 0.6579], ["O", "4e", 0.4558, 0.2286, 0.7076], ["N", "4e", 0.4205, 0.2382, 0.3879], ["N", "4e", 0.3929, 0.7595, 0.9136], ["H", "4e", 0.0137, 0.5168, 0.7613], ["H", "4e", 0.0184, 0.1255, 0.8561], ["H", "4e", 0.1791, 0.694, 0.4054], ["H", "4e", 0.354, 0.2094, 0.5072], ["H", "4e", 0.3426, 0.7524, 0.8229]], "relaxed_in": "r²SCAN+rVV10", "starting_structure": "a measured one from the Crystallography Open Database"}, "ground_state": {"method": "r²SCAN+rVV10", "program": "dft", "energy_above_hull_meV_per_atom": 128, "magnetic_order": "none"}, "notes_on_the_results": {"notes": ["Every transition is moved up by 0.93 eV, which makes the least direct gap 4.47 eV, as in HSE06. The band gap in HSE06 is 4.42 eV, and without phonons nothing is absorbed between the two.", "The transition across r²SCAN+rVV10's least direct gap, at a point near k = (0.53, 0.37, −0.15), is weak: its Kane energy 2|p|²/m is 0.02 eV, as a mean over polarisations. Several states lie at each end, and the Kane energy is summed over those at one end. The first transition at that point whose mean Kane energy is 1 eV or more lies 0.83 eV higher.", "Some polarisation reaches 1 per μm at 4.47 eV, but from 4.55 to 4.97 eV none does, and only at 5.05 eV do they all. The first polarisation lies along c and the last along b, 90° apart. In between, the strongest absorption falls back to 0.00 per μm, at 4.72 eV.", "Up to 11 eV, the mean ε₂, smoothed by 0.1 eV, has 6 peaks, of which the lowest in energy and the most prominent are 2.0 at 5.2 eV, 4.0 at 6.5 eV, 2.3 at 8.1 eV and 2.1 at 10.1 eV.", "A weaker band lies below the main absorption, and the onset at 1 per μm may be either's.", "The onsets share the error of HSE06's gap. In our tests on crystals other than halides to which it gave 4 to 6 eV, HSE06 missed 14 measured band gaps by 0.4 eV on average, nearly always too narrow, and 28 edges of absorption by as much, either way.", "The remaining notes are on the crystal's structure and ground state.", "The crystal's relaxation moved far from the starting structure.", "Its volume ends 8% smaller and its cell's b ends 10% shorter than in the measured structure from which it began. The calculation leaves out thermal and zero-point expansion."]}, "run_times": {"this_property": ["HSE06 single point with band energies (72 atoms, 12 k-points, bands at 7 k-points): 51 s on 32 vCPUs (AMD EPYC).", "r²SCAN+rVV10 single point with independent-particle optics (72 atoms, 24 k-points, 12-point k-mesh for the optics, 341 bands, k·p interpolation between the k-points): 64 s on 16 vCPUs (AMD EPYC).", "r²SCAN+rVV10 single point with independent-particle optics (72 atoms, 24 k-points, 1 k-point for the optics, 108 empty bands): 41 s on 16 vCPUs (AMD EPYC).", "Together these used 55 vCPU-minutes."]}}